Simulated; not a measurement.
{"formula": "AuIn2", "space_group": "Fm-3m", "property": "the elastic constants, and the bulk, shear and Young's moduli", "method": {"name": "small strains, starting from the crystal as relaxed in r²SCAN", "program": "VASP 6.6.1", "run_in": "r²SCAN", "as_run": ["VASP strained the relaxed crystal, in r²SCAN."], "in_general": "The cell is strained slightly along each independent direction, its atoms are relaxed, and the elastic constants are read from the stresses, in the ground state's own method and magnetic order. The moduli are Hill's means for a dense polycrystal at 0 K. They say how a perfect crystal gives at first, and nothing of when it yields or breaks. Our DFT code, VASP or ABINIT gives the forces and stresses, and our own scripts fit the constants to them. Outside our DFT code they also relax the atoms, and they correct VASP's stress for its cutoff."}, "notes": ["VASP strained the relaxed crystal, in r²SCAN."], "values": {"bulk_modulus_in_GPa": 67, "shear_modulus_in_GPa": 22, "Young's_modulus_in_GPa": 59}, "structure": {"cell": {"a": 6.571}, "sites": [["Au", "4a", 0, 0, 0], ["In", "8c", 0.25, 0.25, 0.25]], "relaxed_in": "r²SCAN", "starting_structure": "a measured one from the Crystallography Open Database"}, "notes_on_the_results": {"notes": ["Elastic constants in GPa (atoms relaxed under strains of about 2%): C₁₁ = 91.4, C₁₂ = 55.5, C₄₄ = 24.5.", "A polycrystal, by Hill's mean: bulk modulus 67.5 GPa, shear modulus 21.6 GPa, Young's modulus 58.7 GPa, Poisson's ratio 0.36."]}, "run_times": {"this_calculation": ["The learned potential PET-OMat, finite-difference Hessian to precondition DFT's relaxation, 2 runs (3 atoms): 9 to 10 s each on 4 vCPUs.", "VASP, r²SCAN relaxation in a fixed cell for the elastic constants, 2 runs (3 atoms, 16×16×16 k-mesh, 3 steps): 17 to 20 min each on 16 vCPUs (AMD EPYC).", "Together these used 9.9 vCPU-hours."]}}